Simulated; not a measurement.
{"formula": "Ta4AuAlC2", "space_group": "P-6m2", "property": "electric field gradients and quadrupole couplings", "method": {"name": "r²SCAN", "program": "dft", "known_error": "These runs use's own PAW data, which differ from the ground state's."}, "notes": ["The gradients are for atoms at rest. Vzz is the tensor's principal value of largest size. A coupling is the size of eQVzz/h, for the isotope's tabulated quadrupole moment Q (Stone, IAEA, INDC(NDS)-0833, 2021). A site's number counts its element's sites in the structure's order.", "Spin–orbit coupling is left out, which can move the gradients at and beside Ta and Au. In our tests it moved some heavy elements' by next to nothing, and Bi's in Bi₂Se₃ by over half."], "caution": "Some of these results are doubtful; see the notes after them.", "structure": {"cell": {"a": 3.12, "c": 13.8}, "sites": [["Ta", "2g", 0, 0, 0.3386], ["Ta", "2h", "1/3", "2/3", 0.1628], ["Au", "1a", 0, 0, 0], ["Al", "1d", "1/3", "2/3", 0.5], ["C", "2i", "2/3", "1/3", 0.2491]], "relaxed_in": "r²SCAN", "starting_structure": "a calculated one from the Open Quantum Materials Database"}, "values": {"sites": {"Ta1": {"Vzz_1e21_V_per_m2": 8.23, "asymmetry": 0.0, "isotope": "181Ta", "quadrupole_coupling_size_MHz": 631, "highest_NQR_line_MHz": 135}, "Ta2": {"Vzz_1e21_V_per_m2": 7.83, "asymmetry": 0.0, "isotope": "181Ta", "quadrupole_coupling_size_MHz": 600, "highest_NQR_line_MHz": 129}, "Au": {"Vzz_1e21_V_per_m2": -39.1, "asymmetry": 0.0, "Vzz_axis": "along c", "isotope": "197Au", "quadrupole_coupling_size_MHz": 517, "highest_NQR_line_MHz": 259}, "Al": {"Vzz_1e21_V_per_m2": -4.53, "asymmetry": 0.0, "isotope": "27Al", "quadrupole_coupling_size_MHz": 16.1, "highest_NQR_line_MHz": 4.82}, "C": {"Vzz_1e21_V_per_m2": 0.1, "asymmetry": 0.0}}}, "ground_state": {"method": "r²SCAN", "program": "dft", "energy_above_hull_meV_per_atom": 86, "magnetic_order": "none"}, "notes_on_the_results": {"notes": ["By Löwdin's projections in the DFT code, Au's d orbitals hold 9.52 electrons, and dxy + dx²−y² − (dxz + dyz)/2 − dz² is +0.09, with z along the axis of Vzz. These counts move charge from anions to cations, so they compare only between sites with like neighbours, and to about 0.03 electron. A positive imbalance makes Vzz more positive, but uneven p orbitals, which aren't counted, often outweigh it.", "The gradient at Au is less sure than the known error says. Those of linear gold(I) were 11 to 38% too small, and those of square-planar gold(III) up to 1.9 mm/s off, most of all where the measured one is near zero.", "At Ta1, Ta2, Al and C, a coarser mesh of k-points may change the gradient by up to a quarter, or by 0.04 × 10²¹ V/m² where it is small."]}, "run_times": {"this_property": ["r²SCAN single point with electric field gradients (8 atoms, 4,056 k-points): 3.2 min on 4 vCPUs (Intel Xeon).", "r²SCAN single point with electric field gradients on a coarser k-mesh as a check (8 atoms, 2,000 k-points): 44 s on 4 vCPUs (Intel Xeon).", "r²SCAN single point (8 atoms, 1,024 k-points): 26 s on 4 vCPUs (AMD EPYC).", "Together these used 18 vCPU-minutes."]}}